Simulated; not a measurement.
{"material": "Hf0.5Zr0.5O2 with N on 6.25% of the anion sites and compensating vacancies on 3.12% of the O sites, stress-free", "wanted": "its permittivity, stiffness and piezoelectric constants", "series": ["Hf0.5Zr0.5O2 with 2n N on anion sites and n anion vacancies, in a cell of 32 formula units, stress-free: the number n changes", "Fluorite oxides with 4 N on anion sites and 2 anion vacancies, in a cell of 32 formula units, stress-free: the host changes"], "method": "Plane-wave PAW DFT in our DFT code, at 0 K, in a neutral periodic cell of 32 formula units, Hf16Zr16O58N4, with a smooth cutoff centred at 570 eV (510 in HSE06). Structures were searched with the learned potential PET-MAD, and relaxed on the forces of r²SCAN+rVV10. The cations are in one fixed quasi-random arrangement. Vacancies and guest anions are on the lowest sites that a search of each stress-free phase found. The search for the tetragonal phase leans against forms in which Hf and Zr lose their eighth bond, so such a form can lie lower. The cell's edges are relaxed and its angles held, but for the monoclinic one. Values in r²SCAN, PBEsol, LDA and HSE06 are each relaxed again in that functional, on its own lattice. Gaps are between the last filled and the first empty level on four k-points that include Γ, after a search for lower electronic states. Optical permittivities and Born charges are by perturbation theory, on k-points that our DFT code refines. The ions' harmonic response, the stiffness and the Berry phases are by finite differences on the k-point (¼, ¼, ¼), and in HSE06 on those four points.", "definitions": "Permittivities are relative and at fixed strain, stiffnesses are at fixed field, and piezoelectric constants are the proper ones. All are those of one domain, with no part from moving walls, hopping defects or a change of phase. Axes 1, 2 and 3 are x, y and z, which lie along or near each cell's a, b and c. In the polar phase a is the long axis, and c points along the polarisation as counted from the fluorite structure. The tetragonal phase has a cell like the fluorite's, and its fourfold axis is that of its largest shift, which is usually a. d33f is along c, with the plane across it clamped. A mean is a third of the trace. The effective polar frequency is that at which one vibration with all the Born charges' strength would give the ions' part of the permittivity. The shifts are means along axis 3, for a field or a strain along it, and linearity is tested only there. Coordinations are Hoppe's effective ones.", "known_errors": ["Mean errors of r²SCAN+rVV10 against measurements at room temperature, with marks that were set beforehand: monoclinic and polar fluorites' static permittivity, 17% on 4 values (mark 25%); bulk yttria-stabilised zirconia's static permittivity, 21% on 4 values (mark 20%) and 44% on 1 change with doping, which misses; doped tetragonal and cubic films' static permittivity, 41% on 6 values (mark 25%), which misses; yttria-stabilised zirconia's optical permittivity, 9% on 1 value (mark 10%).", "For HfO2 and its alloys alone, the sizes were off by these amounts: static permittivity −31 to +145% (8 values).", "For ZrO2 and its alloys alone, the sizes were off by these amounts: static permittivity −11 to +27% (6 values); optical permittivity +9% (1 value).", "Laboratories differ by up to about half on these permittivities. Stiffnesses, piezoelectric constants, strained films and uncompensated vacancies weren't checked against measurements.", "Against denser k-meshes, in one or two doped cells, the semilocal permittivities, stiffnesses and e33 moved by 0.2% at most, and the shears' e by under 2%, but the one k-point splits tetragonal HfO2's two equal principal values by up to 6%.", "In 16 polar cells VASP, along our DFT code's patterns of shifts, differed on average by 2.9% in the ions' part of ε33, 3.7% in e33 and 0.6% in C33.", "In 3 doped hafnias, the standard deviation between two or three quasi-random arrangements was 0 to 2% in the monoclinic phase's mean static permittivity, 1 to 5% in the polar one's, 18 to 39% in the tetragonal one's and 7 to 43% in e33.", "In 5 doped zirconias, the standard deviation between two or three quasi-random arrangements was 0 to 1% in the monoclinic phase's mean static permittivity, 1 to 10% in the polar one's, 2 to 7% in the tetragonal one's and 3 to 32% in e33."], "doubts": ["Some of these results are doubtful; see the notes after them."], "phases": {"polar orthorhombic (Pca2₁)": {"mean_static_permittivity": {"r²SCAN+rVV10": 28.0, "r²SCAN": 27.6, "PBEsol": 28.3, "LDA": 37.4, "HSE06": 26.8}, "static_permittivity_11_22_33": {"r²SCAN+rVV10": [21.3, 27.1, 35.6], "r²SCAN": [21.8, 27.8, 33.1], "PBEsol": [22.6, 28.9, 33.5], "LDA": [21.9, 30.1, 60.3], "HSE06": [21.0, 26.6, 32.9]}, "mean_optical_permittivity": {"r²SCAN+rVV10": 5.09, "r²SCAN": 5.06, "PBEsol": 5.54, "LDA": 5.55, "HSE06": 4.73}, "e33_C_per_m2": {"r²SCAN+rVV10": -0.18, "r²SCAN": -0.29, "PBEsol": -0.36, "LDA": 2.02, "HSE06": -0.14}, "e31_C_per_m2": {"r²SCAN+rVV10": 0.09, "r²SCAN": -0.66, "PBEsol": -0.21, "LDA": 4.98, "HSE06": -0.46}, "e32_C_per_m2": {"r²SCAN+rVV10": -1.09, "r²SCAN": -1.08, "PBEsol": -0.98, "LDA": -0.53, "HSE06": -0.98}, "e15_C_per_m2": {"r²SCAN+rVV10": -0.02, "r²SCAN": -0.08, "PBEsol": -0.03, "LDA": 0.17, "HSE06": -0.08}, "e24_C_per_m2": {"r²SCAN+rVV10": 1.0, "r²SCAN": 0.93, "PBEsol": 1.0, "LDA": 1.42, "HSE06": 0.87}, "d33_pm_per_V": {"r²SCAN+rVV10": 0.4, "r²SCAN": 0.4, "PBEsol": -0.1, "LDA": 5.5, "HSE06": 0.6}, "d31_pm_per_V": {"r²SCAN+rVV10": 1.7, "r²SCAN": -1.0, "PBEsol": 0.6, "LDA": 24.1, "HSE06": -0.4}, "d32_pm_per_V": {"r²SCAN+rVV10": -3.3, "r²SCAN": -2.4, "PBEsol": -2.6, "LDA": -11.1, "HSE06": -2.3}, "d15_pm_per_V": {"r²SCAN+rVV10": -0.3, "r²SCAN": -1.1, "PBEsol": -0.4, "LDA": 2.3, "HSE06": -1.1}, "d24_pm_per_V": {"r²SCAN+rVV10": 13.3, "r²SCAN": 12.2, "PBEsol": 13.9, "LDA": 24.2, "HSE06": 11.3}, "d33f_pm_per_V": {"r²SCAN+rVV10": -0.29, "r²SCAN": -0.63, "PBEsol": -0.83, "LDA": 5.73, "HSE06": -0.25}, "C11_C22_C33_GPa": {"r²SCAN+rVV10": [360, 426, 420], "r²SCAN": [349, 419, 418], "PBEsol": [351, 407, 403], "LDA": [291, 438, 404], "HSE06": [344, 429, 425]}, "C23_C13_C12_GPa": {"r²SCAN+rVV10": [143, 109, 146], "r²SCAN": [139, 104, 136], "PBEsol": [139, 111, 142], "LDA": [148, 79, 151], "HSE06": [139, 99, 134]}, "C44_C55_C66_GPa": {"r²SCAN+rVV10": [76, 78, 105], "r²SCAN": [77, 74, 102], "PBEsol": [72, 74, 100], "LDA": [69, 75, 102], "HSE06": [78, 73, 102]}, "Hill_bulk_and_shear_moduli_GPa": {"r²SCAN+rVV10": [221, 102], "r²SCAN": [214, 101], "PBEsol": [215, 97], "LDA": [201, 95], "HSE06": [213, 102]}, "gap_eV": {"r²SCAN+rVV10": 3.76, "r²SCAN": 3.75, "PBEsol": 3.3, "LDA": 3.35, "HSE06": 4.7}, "lattice_constants_A": {"r²SCAN+rVV10": [5.211, 5.065, 5.081], "r²SCAN": [5.229, 5.074, 5.094], "PBEsol": [5.203, 5.058, 5.073], "LDA": [5.149, 5.024, 5.032], "HSE06": [5.217, 5.068, 5.086]}, "what_explains_them_in_r²SCAN+rVV10": {"volume_per_cation_site_A3": 33.52, "density_g_per_cm3": 8.203, "by_element": {"Hf": {"coordination": 6.5, "bond_A": 2.127, "bader_charge_e": 2.7, "mean_born_charge_e": 5.21, "shift_against_O_pm_per_MV_per_cm": 1.54, "shift_against_O_pm_per_percent_of_strain": -0.43}, "Zr": {"coordination": 6.6, "bond_A": 2.152, "bader_charge_e": 2.66, "mean_born_charge_e": 5.3, "shift_against_O_pm_per_MV_per_cm": 1.42, "shift_against_O_pm_per_percent_of_strain": -0.39}, "N": {"coordination": 3.7, "bond_A": 2.168, "bader_charge_e": -1.77, "mean_born_charge_e": -3.25, "shift_against_O_pm_per_MV_per_cm": -0.36, "shift_against_O_pm_per_percent_of_strain": -0.85}, "O": {"coordination": 3.4, "bond_A": 2.137, "bader_charge_e": -1.36, "mean_born_charge_e": -2.67}}, "largest_shear_stress_that_the_held_shape_leaves_GPa": 0.5, "anions'_mean_polar_shift_A": 0.226, "vacancies'_and_guest_anions'_sites": [{"what": "N", "bonded_sites": ["Hf", "Zr", "Zr", "Zr"], "nearest_vacancy_A": 2.5}, {"what": "anion vacancy", "bonded_sites": ["Hf", "Hf", "Zr"], "nearest_vacancy_A": 3.0}, {"what": "N", "bonded_sites": ["Hf", "Zr", "Zr"], "nearest_vacancy_A": 2.7}, {"what": "N", "bonded_sites": ["Hf", "Zr", "Zr", "Zr"], "nearest_vacancy_A": 2.5}, {"what": "N", "bonded_sites": ["Hf", "Hf", "Zr"], "nearest_vacancy_A": 2.7}, {"what": "anion vacancy", "bonded_sites": ["Hf", "Hf", "Zr"], "nearest_vacancy_A": 3.0}], "effective_polar_frequency_per_cm": 277, "ions'_part_of_the_permittivity_33": {"linear": 30.5, "between fields of ±1 MV/cm": 35.6}, "with_the_ions_clamped": {"e33_C_per_m2": 0.54, "C33_GPa": 456}, "ions'_part_of_e33_C_per_m2": {"linear": -0.72, "between strains of ±0.5%": -0.7}}}, "tetragonal (P4₂/nmc)": {"mean_static_permittivity": {"r²SCAN+rVV10": 38.0, "r²SCAN": 39.2, "PBEsol": 39.4, "LDA": 37.1, "HSE06": 38.1}, "static_permittivity's_principal_values": {"r²SCAN+rVV10": [22.4, 45.2, 46.4], "r²SCAN": [22.7, 45.6, 49.3], "PBEsol": [24.2, 46.3, 47.6], "LDA": [23.3, 39.8, 48.2], "HSE06": [22.3, 44.3, 47.6]}, "mean_optical_permittivity": {"r²SCAN+rVV10": 5.13, "r²SCAN": 5.1, "PBEsol": 5.59, "LDA": 5.63, "HSE06": 4.76}, "gap_eV": {"r²SCAN+rVV10": 3.97, "r²SCAN": 3.99, "PBEsol": 3.51, "LDA": 3.47, "HSE06": 4.99}, "lattice_constants_A": {"r²SCAN+rVV10": [5.144, 5.079, 5.08], "r²SCAN": [5.164, 5.093, 5.092], "PBEsol": [5.131, 5.072, 5.072], "LDA": [5.075, 5.026, 5.03], "HSE06": [5.149, 5.083, 5.083]}, "share_of_Hf_and_Zr_with_eight_bonds_of_those_that_vacancies_allow": {"r²SCAN+rVV10": 0.75, "r²SCAN": 0.67, "PBEsol": 0.75, "LDA": 0.92, "HSE06": 0.67}, "no_value": {"r²SCAN+rVV10": "It's unstable against some strain, so nothing that rests on its stiffness is given."}, "what_explains_them_in_r²SCAN+rVV10": {"volume_per_cation_site_A3": 33.18, "density_g_per_cm3": 8.287, "by_element": {"Hf": {"coordination": 6.6, "bond_A": 2.137, "bader_charge_e": 2.72, "mean_born_charge_e": 5.26, "shift_against_O_pm_per_MV_per_cm": 1.67}, "Zr": {"coordination": 6.8, "bond_A": 2.166, "bader_charge_e": 2.66, "mean_born_charge_e": 5.36, "shift_against_O_pm_per_MV_per_cm": 1.69}, "O": {"coordination": 3.4, "bond_A": 2.15, "bader_charge_e": -1.36, "mean_born_charge_e": -2.7}, "N": {"coordination": 3.9, "bond_A": 2.171, "bader_charge_e": -1.77, "mean_born_charge_e": -3.37, "shift_against_O_pm_per_MV_per_cm": 0.57}}, "largest_shear_stress_that_the_held_shape_leaves_GPa": 0.7, "anions'_mean_tetragonal_shift_along_a_b_c_A": [0.22, 0.02, 0.01], "vacancies'_and_guest_anions'_sites": [{"what": "N", "bonded_sites": ["Zr", "Zr", "Zr", "Zr"], "nearest_vacancy_A": 2.6}, {"what": "N", "bonded_sites": ["Hf", "Zr", "Zr", "Zr"], "nearest_vacancy_A": 2.6}, {"what": "anion vacancy", "bonded_sites": ["Hf", "Zr", "Zr", "Zr"], "nearest_vacancy_A": 5.7}, {"what": "N", "bonded_sites": ["Hf", "Hf", "Zr", "Zr"], "nearest_vacancy_A": 2.6}, {"what": "anion vacancy", "bonded_sites": ["Hf", "Hf", "Hf", "Zr"], "nearest_vacancy_A": 5.7}, {"what": "N", "bonded_sites": ["Hf", "Hf", "Zr", "Zr"], "nearest_vacancy_A": 2.6}], "effective_polar_frequency_per_cm": 233, "ions'_part_of_the_permittivity_33": {"linear": 40.7, "between fields of ±1 MV/cm": 41.8}}}, "monoclinic (P2₁/c)": {"mean_static_permittivity": {"r²SCAN+rVV10": 18.2, "r²SCAN": 18.6, "PBEsol": 19.1, "LDA": 18.2, "HSE06": 17.9}, "static_permittivity's_principal_values": {"r²SCAN+rVV10": [15.8, 19.2, 19.5], "r²SCAN": [16.2, 19.6, 19.9], "PBEsol": [16.6, 20.1, 20.6], "LDA": [15.7, 19.1, 19.6], "HSE06": [15.8, 18.8, 19.0]}, "mean_optical_permittivity": {"r²SCAN+rVV10": 4.86, "r²SCAN": 4.83, "PBEsol": 5.27, "LDA": 5.29, "HSE06": 4.51}, "Hill_bulk_and_shear_moduli_GPa": {"r²SCAN+rVV10": [215, 98]}, "gap_eV": {"r²SCAN+rVV10": 3.48, "r²SCAN": 3.52, "PBEsol": 3.12, "LDA": 3.06, "HSE06": 4.49}, "lattice_constants_A": {"r²SCAN+rVV10": [5.308, 5.139, 5.189], "r²SCAN": [5.325, 5.154, 5.197], "PBEsol": [5.3, 5.134, 5.185], "LDA": [5.255, 5.093, 5.147], "HSE06": [5.317, 5.155, 5.186]}, "what_explains_them_in_r²SCAN+rVV10": {"angles_deg": [90.0, 90.0, 99.6], "volume_per_cation_site_A3": 34.89, "density_g_per_cm3": 7.882, "by_element": {"Hf": {"coordination": 6.6, "bond_A": 2.131, "bader_charge_e": 2.7, "mean_born_charge_e": 5.15, "shift_against_O_pm_per_MV_per_cm": 0.54}, "Zr": {"coordination": 6.5, "bond_A": 2.137, "bader_charge_e": 2.64, "mean_born_charge_e": 5.12, "shift_against_O_pm_per_MV_per_cm": 0.52}, "O": {"coordination": 3.4, "bond_A": 2.134, "bader_charge_e": -1.35, "mean_born_charge_e": -2.61}, "N": {"coordination": 3.9, "bond_A": 2.135, "bader_charge_e": -1.74, "mean_born_charge_e": -3.16, "shift_against_O_pm_per_MV_per_cm": 0.04}}, "largest_shear_stress_that_the_held_shape_leaves_GPa": 0.3, "vacancies'_and_guest_anions'_sites": [{"what": "N", "bonded_sites": ["Hf", "Hf", "Hf", "Zr"], "nearest_vacancy_A": 3.0}, {"what": "N", "bonded_sites": ["Zr", "Zr", "Zr", "Zr"], "nearest_vacancy_A": 2.5}, {"what": "anion vacancy", "bonded_sites": ["Zr", "Zr", "Zr"], "nearest_vacancy_A": 5.3}, {"what": "anion vacancy", "bonded_sites": ["Hf", "Hf", "Zr"], "nearest_vacancy_A": 5.3}, {"what": "N", "bonded_sites": ["Hf", "Hf", "Zr", "Zr"], "nearest_vacancy_A": 4.3}, {"what": "N", "bonded_sites": ["Hf", "Hf", "Zr", "Zr"], "nearest_vacancy_A": 2.5}], "effective_polar_frequency_per_cm": 354, "ions'_part_of_the_permittivity_33": {"linear": 14.2, "between fields of ±1 MV/cm": 14.2}}}}, "changes": {"from": "Hf0.5Zr0.5O2, stress-free", "the polar phase's mean static permittivity": {"r²SCAN+rVV10": 5.1, "r²SCAN": 4.0, "PBEsol": 4.1, "LDA": 14.7, "HSE06": 4.1, "methods_agree_on_the_sign": "yes"}, "the polar phase's e33, in C/m²": {"r²SCAN+rVV10": 1.34, "r²SCAN": 1.08, "PBEsol": 1.08, "LDA": 3.63, "HSE06": 1.21, "methods_agree_on_the_sign": "yes"}, "the polar phase's d33 with its plane clamped, in pm/V": {"r²SCAN+rVV10": 3.59, "r²SCAN": 2.85, "PBEsol": 2.99, "LDA": 9.89, "HSE06": 3.07, "methods_agree_on_the_sign": "yes"}, "the tetragonal phase's mean static permittivity": {"r²SCAN+rVV10": -22.2, "r²SCAN": -38.1, "PBEsol": -24.0, "LDA": -9.1, "HSE06": -24.8, "methods_agree_on_the_sign": "yes"}, "the monoclinic phase's mean static permittivity": {"r²SCAN+rVV10": -0.3, "r²SCAN": -0.2, "PBEsol": -0.3, "LDA": -0.3, "HSE06": -0.2, "methods_agree_on_the_sign": "too close to tell"}}, "r²SCAN+rVV10_structure_of_the_polar_phase": {"cell_A": [[10.421, 0.0, 0.0], [0.0, 10.129, 0.0], [0.0, 0.0, 10.162]], "fractional_positions": {"Hf": "0.9937 0.9845 0.9971; 0.9841 0.9898 0.5095; 0.0169 0.7584 0.2534; 0.9839 0.4954 0.4968; 0.0237 0.2704 0.7453; 0.7329 0.7569 0.4971; 0.7402 0.2536 0.5033; 0.5112 0.7559 0.7482; 0.5157 0.7580 0.2500; 0.4897 0.4929 0.0021; 0.4829 0.4923 0.4942; 0.5206 0.2610 0.7523; 0.2646 0.9909 0.2554; 0.2371 0.7548 0.0001; 0.2332 0.7573 0.5012; 0.2428 0.2588 0.9894", "Zr": "0.0099 0.7574 0.7509; 0.9928 0.4882 0.0024; 0.9980 0.2602 0.2523; 0.7473 0.9865 0.7464; 0.7747 0.9976 0.2474; 0.7404 0.7650 0.9966; 0.7665 0.4926 0.7502; 0.7615 0.4983 0.2473; 0.7445 0.2553 0.0095; 0.4819 0.9930 0.0036; 0.4816 0.9885 0.5037; 0.5147 0.2583 0.2528; 0.2508 0.9969 0.7607; 0.2704 0.4951 0.7468; 0.2561 0.4838 0.2403; 0.2358 0.2525 0.4942", "N": "0.8695 0.8891 0.8719; 0.8743 0.1193 0.0970; 0.1296 0.3605 0.1177; 0.1173 0.1298 0.8729", "O": "0.8770 0.8538 0.6192; 0.8669 0.8600 0.3740; 0.8878 0.8530 0.1262; 0.9346 0.5876 0.8219; 0.8164 0.5917 0.5699; 0.9309 0.5952 0.3233; 0.8197 0.5961 0.0667; 0.8756 0.3440 0.8729; 0.8885 0.3618 0.6212; 0.8594 0.3621 0.3744; 0.8814 0.3735 0.1279; 0.8364 0.1064 0.6098; 0.9195 0.1043 0.3594; 0.6030 0.8918 0.8729; 0.6289 0.8854 0.6222; 0.6123 0.8926 0.3753; 0.6387 0.8972 0.1232; 0.6873 0.6653 0.8151; 0.5669 0.6543 0.5709; 0.6823 0.6632 0.3213; 0.5697 0.6602 0.0729; 0.6211 0.3963 0.8746; 0.6394 0.3863 0.6246; 0.6141 0.3913 0.3767; 0.6351 0.3928 0.1254; 0.6835 0.1536 0.8382; 0.5794 0.1456 0.5885; 0.6780 0.1545 0.3339; 0.5796 0.1511 0.0835; 0.3610 0.8607 0.8756; 0.3794 0.8528 0.6260; 0.3643 0.8547 0.3755; 0.3838 0.8560 0.1258; 0.4370 0.5914 0.8234; 0.3179 0.5900 0.5681; 0.4338 0.5898 0.3175; 0.3184 0.5860 0.0660; 0.3717 0.3588 0.8712; 0.3917 0.3534 0.6205; 0.3604 0.3575 0.3696; 0.3917 0.3565 0.1210; 0.4142 0.1060 0.8350; 0.3188 0.0922 0.5830; 0.4234 0.0966 0.3343; 0.3143 0.0954 0.0845; 0.1181 0.8735 0.8776; 0.1306 0.8921 0.6288; 0.1145 0.8930 0.3789; 0.1345 0.8978 0.1257; 0.1851 0.6548 0.8225; 0.0680 0.6582 0.5714; 0.1833 0.6571 0.3226; 0.0738 0.6544 0.0796; 0.1269 0.3970 0.8642; 0.1380 0.3895 0.6209; 0.1094 0.3918 0.3747; 0.0793 0.1505 0.5889; 0.1680 0.1506 0.3221"}}, "notes_on_the_results": {"doubts": ["In LDA the polar cell lies 25% of the way from the pure phase to the tetragonal phase, so its piezoelectric constants can be far from an undistorted one's.", "The methods disagree widely on the polar phase's e33, in C/m²: from -0.36 to 2.02.", "In r²SCAN+rVV10, r²SCAN, PBEsol and HSE06 the tetragonal cell has distorted with the cell's own period, and only 67 to 75% of the Hf and Zr that could have eight bonds keep them. That can halve its permittivity. The other methods are in a less distorted form.", "In r²SCAN+rVV10 the tetragonal cell would deform if it were wholly free, so its permittivity is only that of a held cell. The other methods weren't tested for that."]}, "run_times": ["one phase's search with PET-MAD, and its r²SCAN+rVV10 relaxations in our DFT code, 6 runs (94 atoms): 1,272 to 6,386 s each on 8 vCPUs (AMD EPYC).", "r²SCAN+rVV10 relaxations and responses to fields and strains, for 3 phases, in our DFT code (94 atoms): 4,418 s on 16 vCPUs (AMD EPYC).", "the phases relaxed again in r²SCAN, in our DFT code, with steps from PET-MAD (94 atoms): 204 s on 8 vCPUs (AMD EPYC).", "r²SCAN relaxations and responses to fields and strains, for 3 phases, in our DFT code (94 atoms): 2,115 s on 16 vCPUs (AMD EPYC).", "the phases relaxed again in PBEsol, in our DFT code, with steps from PET-MAD (94 atoms): 126 s on 8 vCPUs (AMD EPYC).", "PBEsol relaxations and responses to fields and strains, for 3 phases, in our DFT code (94 atoms): 1,543 s on 16 vCPUs (AMD EPYC).", "the phases relaxed again in LDA, in our DFT code, with steps from PET-MAD (94 atoms): 243 s on 8 vCPUs (AMD EPYC).", "LDA relaxations and responses to fields and strains, for 3 phases, in our DFT code (94 atoms): 1,594 s on 16 vCPUs (AMD EPYC).", "HSE06 relaxations and responses to fields and strains, for 3 phases, in our DFT code (94 atoms): 448 s on one H200."]}